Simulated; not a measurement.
{"formula": "Sr3Ni2Sn4", "space_group": "C2/m", "property": "Bader charges", "method": {"name": "r²SCAN, with Bader's analysis of the density", "program": "our DFT code", "known_error": "In our tests on over 100 crystals, our DFT code's and VASP's mean charges of an element differed by 0.01 e in the median, and by about 0.3 e at most, in perchlorates, where our DFT code's match a calculation with all the electrons."}, "notes": ["Sites are numbered by element in the order of the structure's list, and are given only where an element's atoms differ by 0.05 e or more.", "A Bader charge is not an oxidation state: in a salt it's usually smaller, and in an alloy it also counts how the atoms share the space.", "Our own script averages the atoms' charges, and gives any maximum of the density on a bond between two like atoms of a non-metal or metalloid to those atoms.", "Electrons between the atoms, as in an electride, count as an atom's unless the density has a maximum there.", "The values leave out spin–orbit coupling."], "values": {"mean_charges_e": {"Sr": 1.34, "Ni": -0.6, "Sn": -0.71}, "charges_of_unlike_sites_e": {"Sn1": -0.55, "Sn2": -0.86}, "mean_basin_volumes_Å3": {"Sr": 20.5, "Ni": 19.6, "Sn": 34.4}}, "structure": {"cell": {"a": 11.754, "b": 4.661, "c": 8.998, "beta": 104.87}, "sites": [["Sr", "2a", 0, 0, 0], ["Sr", "4i", 0.3912, 0, 0.3107], ["Ni", "4i", 0.3136, 0, 0.6464], ["Sn", "4i", 0.1245, 0, 0.4138], ["Sn", "4i", 0.2838, 0, 0.9145]], "relaxed_in": "r²SCAN", "starting_structure": "a calculated one from the Alexandria database"}, "ground_state": {"method": "r²SCAN", "program": "our DFT code", "energy_above_hull_meV_per_atom": 55, "magnetic_order": "none"}, "run_times": {"this_property": ["Our DFT code, r²SCAN single point with Bader charges (9 atoms, 450 k-points): 18 s on 16 vCPUs (AMD EPYC)."]}}